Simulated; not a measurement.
{"formula": "Bi3In3S8", "space_group": "R-3m", "property": "Seebeck coefficient against doping and temperature", "of": {"carriers": "electrons"}, "method": {"name": "Boltzmann equation at a constant relaxation time, on HSE06's bands with spin–orbit coupling, as our own script fitted them to its levels and r²SCAN's", "program": "The DFT code and BoltzTraP2 26.3.1", "known_error": "In our tests on five undoped semimetals at 300 K, it had the wrong sign in two, and missed the measured coefficients by 8 to 79 μV/K, while it gave another, Fe₂VAl, a false gap of about 1 eV. In later tests with the DFT code on ScAs and WSi₂, whose bands overlap by over 1 eV, it had the right signs, and missed their small coefficients by up to 7 μV/K. Our only test on a doped crystal whose bands overlap by over 0.1 eV in r²SCAN was Cu₃SbSe₄, which is really a semiconductor, and there it missed measured coefficients by up to 370 μV/K."}, "notes": ["Each mass is that of one parabolic band with as many electrons and the same conductivity or Seebeck coefficient. Those are of the electrons alone, and count the undoped crystal's own among them.", "The values without an axis are for grains of all orientations side by side.", "While one sign of carrier conducts, the coefficient depends on how the relaxation time changes with energy, and not on its length. The second set of values has scattering in proportion to the density of states, which in doped crystals missed measurements by more, nearly always falling short, and sometimes had the wrong sign. Among undoped semimetals it had the measured sign in CoSi, NbP, NbAs, TaAs and ScAs, but on r²SCAN's bands not in Fe₂VAl.", "Doping only moves the Fermi level in the static crystal's bands, which is crude at 10²¹ per cm³. Phonon drag and polarons are left out, and whether the crystal can be so doped or so heated isn't calculated."], "caution": "Some of these results are doubtful; see the notes after them.", "values": {"net_doping_per_cm3": [1e+18, 1e+19, 1e+20, 1e+21], "seebeck_coefficient_microvolt_per_K": {"300 K": [-4, -4, -4, -2], "600 K": [-7, -7, -7, -4], "900 K": [-9, -9, -8, -4]}, "seebeck_coefficient_with_scattering_by_density_of_states_microvolt_per_K": {"300 K": [11, 11, 10, 5], "600 K": [24, 24, 23, 16], "900 K": [32, 32, 31, 27]}, "seebeck_coefficient_by_axis_microvolt_per_K": {"a": {"300 K": [-5, -5, -5, -3], "600 K": [-7, -7, -7, -4], "900 K": [-9, -9, -9, -5]}, "c": {"300 K": [-3, -3, -3, 0], "600 K": [-6, -6, -6, -1], "900 K": [-8, -8, -8, -1]}}, "conductivity_over_relaxation_time_1e18_per_ohm_m_s": {"300 K": [170, 170, 180, 180], "600 K": [170, 170, 170, 180], "900 K": [170, 170, 170, 180]}, "conductivity_over_relaxation_time_by_axis_1e18_per_ohm_m_s": {"a": {"300 K": [200, 200, 200, 210], "600 K": [200, 200, 200, 210], "900 K": [200, 200, 200, 200]}, "c": {"300 K": [120, 120, 120, 120], "600 K": [120, 120, 120, 120], "900 K": [120, 120, 120, 120]}}, "undoped_seebeck_coefficient_microvolt_per_K": {"300 K": -4, "600 K": -7, "900 K": -9}, "undoped_seebeck_coefficient_with_scattering_by_density_of_states_microvolt_per_K": {"300 K": 11, "600 K": 24, "900 K": 32}, "undoped_seebeck_coefficient_by_axis_microvolt_per_K": {"a": {"300 K": -5, "600 K": -7, "900 K": -9}, "c": {"300 K": -3, "600 K": -6, "900 K": -8}}, "undoped_conductivity_over_relaxation_time_1e18_per_ohm_m_s": {"300 K": 170, "600 K": 170, "900 K": 170}, "undoped_conductivity_over_relaxation_time_by_axis_1e18_per_ohm_m_s": {"a": {"300 K": 200, "600 K": 200, "900 K": 200}, "c": {"300 K": 120, "600 K": 120, "900 K": 120}}, "undoped_carriers_of_each_sign_per_cm3": {"300 K": 2.2e+21, "600 K": 2.2e+21, "900 K": 2.2e+21}, "fermi_level_above_the_conduction_band_bottom_eV": {"300 K": [1.4, 1.4, 1.41, 1.48], "600 K": [1.4, 1.4, 1.41, 1.48], "900 K": [1.39, 1.39, 1.4, 1.47]}, "conductivity_mass_in_electron_masses": {"300 K": [0.73, 0.73, 0.74, 0.83], "600 K": [0.74, 0.74, 0.75, 0.85], "900 K": [0.76, 0.76, 0.77, 0.87]}, "seebeck_mass_in_electron_masses": {"300 K": [0.74, 0.74, 0.75, 0.68], "600 K": [0.65, 0.65, 0.65, 0.65], "900 K": [0.58, 0.58, 0.59, 0.6]}, "highest_power_factor_over_relaxation_time_1e10_W_per_m_K2_s": {"300 K": 0.32, "600 K": 0.83, "900 K": 1.3}, "doping_at_that_power_factor_per_cm3": {"300 K": 1e+17, "600 K": 1e+17, "900 K": 1e+17}, "seebeck_coefficient_at_that_power_factor_microvolt_per_K": {"300 K": -4, "600 K": -7, "900 K": -9}, "overlap_of_these_bands_eV": 1.9}, "structure": {"cell": {"a": 8.145, "c": 19.346}, "sites": [["Bi", "9d", 0.5, 0, 0.5], ["In", "3a", 0, 0, 0], ["In", "6c", 0, 0, 0.3817], ["S", "6c", 0, 0, 0.2487], ["S", "18h", 0.1568, 0.8432, 0.0806]], "relaxed_in": "r²SCAN+rVV10", "starting_structure": "a calculated one from the Alexandria database"}, "ground_state": {"method": "r²SCAN+rVV10", "program": "dft", "energy_above_hull_meV_per_atom": 125, "magnetic_order": "none"}, "notes_on_the_results": {"notes": ["The bands are r²SCAN's, corrected by a fit to HSE06's own levels at 34 k-points. Near the edges the fit misses a point that is left out of it by about 5 meV, on average.", "The bands have an overlap of 1.90 eV, against an overlap of 1.75 eV in r²SCAN with spin–orbit coupling. A narrow gap or an overlap can change much with the method, and these results with it.", "Within 0.3 eV of their bottom, the conduction bands have minima at Γ (one valley).", "BoltzTraP2 interpolated the bands from 487 k-points that symmetry leaves distinct, and misses further points in and around the overlap by about 1 meV.", "If the real crystal has a gap, even HSE06 may leave it too narrow or closed, since the structure was relaxed without one, which can move the bonds that set it.", "The undoped crystal's own electrons and holes change the coefficient by 10 μV/K or more up to 10²⁰ per cm³ at 300 K, up to 10²¹ at 600 K and up to 10²¹ at 900 K, and the second set's often at heavier doping and lower temperature too. Those values hang on the overlap, and on giving electrons and holes the same relaxation time.", "The undoped values hang on the overlap, and the coefficient above all on the assumption that electrons and holes have the same relaxation time. At 300, 600 and 900 K the two sets disagree even in its sign, so the bands alone don't settle it.", "The highest power factor is sought among the dopings of 10¹⁷ to 10²¹ per cm³ that give the coefficient the carriers' own sign, and leave the Fermi level within 0.5 eV of the overlap. At 300, 600 and 900 K it is still rising at one of those limits. At 300, 600 and 900 K its coefficient is under 100 μV/K in size, so the carriers' own conduction of heat would leave a poor thermoelectric.", "The remaining notes are on the crystal's structure and ground state.", "Spin–orbit coupling takes the ground state's density of states at the Fermi level from 0.22 to 0.32 per eV per atom."]}, "run_times": {"this_property": ["r²SCAN single point (14 atoms, 3×3×3 k-mesh): 6 s on 4 vCPUs (AMD EPYC).", "r²SCAN single point (14 atoms, 7×7×7 k-mesh): 6 s on 16 vCPUs (AMD EPYC).", "r²SCAN single point with band energies (14 atoms, 5×5×5 k-mesh, bands at 91 k-points): 11 s on 16 vCPUs (AMD EPYC).", "r²SCAN+SOC single point with band energies, 10 runs (14 atoms, 175 k-points): from 23 s (bands at 19 k-points) to 60 s (bands at 81 k-points) on 16 vCPUs (AMD EPYC), summing to 6.8 min.", "Gaussian-process model of a hybrid's correction to the bands, 3 runs: 1 s each on 4 vCPUs (AMD EPYC), summing to 3 s.", "HSE06+SOC single point with band energies, 3 runs (14 atoms, 16 k-points, light settings): from 95 s (bands at 12 k-points) to 98 s (bands at 9 k-points) on 32 vCPUs (AMD EPYC), summing to 4.8 min.", "BoltzTraP2, band interpolation and Boltzmann transport (14 atoms, 12 bands, 487 irreducible k-points): 9 s on 4 vCPUs (AMD EPYC).", "BoltzTraP2, band interpolation and search for valleys (14 atoms, 12 bands, 487 irreducible k-points): 6 s on 4 vCPUs (AMD EPYC).", "Together these used 4.5 vCPU-hours."]}}